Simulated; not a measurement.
{"formula": "CsK2Ho(PO4)2", "space_group": "P-3m1", "property": "relaxed structure and formation energy", "method": {"name": "r²SCAN", "program": "our DFT code", "known_error": "On compounds of trivalent lanthanides with 4f in the core in our tests, it missed measured volumes by 1.5% and five formation enthalpies by 0.1 eV per atom on average. Its competing phases and elements may have used one too. Put on one zero, their energies agreed within 0.13 meV per atom in nine of ten, but about one magnetic run in fifty ended in another state."}, "notes": ["A learned potential took the relaxation's first steps, and DFT finished it. No distortion of lower symmetry was looked for, except any that an order of spins or orbitals brings, so the crystal may be unstable against one.", "The hull is built from a list of measured and predicted phases of these elements, in the same method. Most of those were relaxed by a learned potential and then loosely by DFT, which in a few left the potential's cell as it was.", "A label such as O1 counts that element's sites, in the structure's order.", "Our list of phases has no other structure of this formula, so none was compared.", "Ho is calculated as trivalent, with its 4f electrons held in the core, so their moment and levels are left out. Its PAW file is pslibrary's, regenerated with an added f projector that was set by agreement with VASP.", "The gap in r²SCAN is usually too narrow, but the 4f levels that are left out, above all Pr's and Tb's, can really lie inside a wide gap, and make the real one narrower still."], "values": {"formation_energy_eV_per_atom": -2.829, "energy_above_hull_meV_per_atom": 0, "band_gap_eV": 5.81, "gap_is_direct": false, "least_direct_gap_eV": 5.94, "density_g_per_cm3": 4.27, "volume_Å3_per_atom": 15.71, "magnetic_order_without_4f_moments": "none", "dimensions_of_bonding": 3, "is_polar": false, "nearest_neighbours_Å": {"P–O": 1.51, "Ho–O": 2.22, "K–O": 2.65, "Cs–O": 3.24}, "neighbours": {"Cs": "12 O (6 at 3.24 and 6 at 3.32 Å)", "K": "7 O (1 at 2.65 and 6 at 2.91 Å) [6 more O at 3.55 to 3.56 Å]", "Ho": "6 O at 2.22 Å [HoO₆ octahedron]", "P": "4 O (1 at 1.51 and 3 at 1.55 Å)", "O1": "1 P at 1.51 Å, 1 K at 2.65 Å and 3 Cs at 3.32 Å", "O2": "1 P at 1.55 Å, 1 Ho at 2.22 Å, 2 K at 2.91 Å and 1 Cs at 3.24 Å"}, "shortest_distances_of_other_pairs_Å": {"K–Ho": 3.8, "Cs–K": 3.84, "Cs–Ho": 3.98}, "lowest_mixture_of_other_formulas": [{"formula": "K3Ho(PO4)2", "space_group": "P2_1/m", "share_of_atoms": 0.667, "formation_energy_eV_per_atom": -2.834, "structure_is_from": "the Materials Project"}, {"formula": "Cs3Ho(PO4)2", "space_group": "P-3m1", "share_of_atoms": 0.333, "formation_energy_eV_per_atom": -2.796, "structure_is_by_analogy": true}], "energy_above_that_mixture_meV_per_atom": -8}, "measured": ["Measured at 293 K: a = 5.660 Å and c = 8.096 Å (Efremov et al., Revue de Chimie Minerale 22, 666, 1985; COD 1518090). The relaxed volume is 2.0% smaller. In the measured cell, the relaxed fractional coordinates put every atom within 0.10 Å of its measured place.", "Measured: volume 16.04 Å³/atom (293 K, diffraction)."], "structure": {"cell": {"a": 5.651, "c": 7.955}, "sites": [["Cs", "1a", 0, 0, 0], ["K", "2d", "1/3", "2/3", 0.254], ["Ho", "1b", 0, 0, 0.5], ["P", "2d", "1/3", "2/3", 0.7313], ["O", "2d", "1/3", "2/3", 0.9214], ["O", "6i", 0.1849, 0.8151, 0.6624]], "relaxed_in": "r²SCAN", "before_relaxation": {"source": "a measured one from the Crystallography Open Database", "space_group": "P-3m1", "cell": {"a": 5.66, "c": 8.096}, "sites": [["Cs", "1a", 0, 0, 0], ["K", "2d", "1/3", "2/3", 0.2418], ["Ho", "1b", 0, 0, 0.5], ["P", "2d", "1/3", "2/3", 0.7249], ["O", "2d", "1/3", "2/3", 0.9142], ["O", "6i", 0.1851, 0.8149, 0.6629]]}}, "notes_on_the_results": {"notes": ["The formation energy is relative to bcc Cs, bcc K, hcp Ho (with weak ferromagnetic 5d moments in r²SCAN; another order or stacking of that metal may lie slightly lower), black P (measured enthalpies start from red P or else from white P, which lies higher) and O₂ molecules.", "The relaxed crystal is itself among the listed phases, one from the Materials Project, and the Materials Project or the COD lists a sample in its space group.", "Formation energies here have false steps from one lanthanide to the next. In our tests against measurement, and relative to La₂O₃, the sesquioxides in plain r²SCAN are bound too weakly by 0.4 eV for each Pr, 0.25 for Nd and 0.1 for Sm, and too strongly for Tb to Tm. The steps are smaller in alloys. The energy above the hull mostly cancels these steps. These calculations overstate the lanthanides' contraction. In our r²SCAN tests against measured cells, insulators' volumes were typically 2% too large with Pr or Nd and 1 to 2% too small with Dy to Tm, against 0.5% too large with Y, La or Lu.", "No moments survive from a start with parallel spins.", "The band gap is indirect, from A to Γ. The least direct gap lies at Γ."]}, "run_times": {"relaxation_and_ground_state": ["Our DFT code, r²SCAN single point, 2 runs (14 atoms): 8 s (240 k-points) and 11 s (48 k-points, spin-polarised) on 4 vCPUs (AMD EPYC).", "Our DFT code, r²SCAN relaxation (14 atoms, 48 k-points, 5 steps): 7 s on 4 vCPUs (AMD EPYC).", "Our DFT code, r²SCAN single point with band energies, 2 runs (14 atoms, 48 k-points): 6 s (bands at 6 k-points) and 10 s (bands at 39 k-points) on 4 vCPUs (AMD EPYC).", "Together these used 2.8 vCPU-minutes."]}}